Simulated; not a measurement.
{"property": "core-level binding energies and their shifts (XPS)", "surface": "Si(100)-(2×1), with one OH and one H on each dimer, and every OH on the same side of the row", "species": "N2O (nitrous oxide), after a reaction on the surface. It is split into N2 (with no bond to the surface) and O (bonded to the surface's Si). Within the adsorbate 1 N–O bond opened. Within the slab 1 Si–Si bond opened.", "structure_from": "r²SCAN+rVV10 in our DFT code relaxed it, after a search with a learned potential. That search was for the whole adsorbate and met this product on the way, so other products may lie lower, and the barrier to it wasn't calculated. In that functional it lies at -4.93 eV from the clean slab and the free adsorbate.", "series": ["Core levels of the products of the adsorption of oxidants on Si(100)-(2×1), with one OH and one H on each dimer, and every OH on the same side of the row, changing the oxidant", "Core levels of the products of the adsorption of N2O on the hydroxylated (100) faces of Si and Ge, changing the share of Ge", "Core levels of the products of the adsorption of N2O on Si(100), changing how the surface is ended"], "slab": "The slab was cut from the bulk crystal, with 7 atomic layers and an H-capped back. The lowest 2 layers and their H are held. The best arrangements from annealing with the learned potential PET-MAD-S were at most 0.01 eV lower in DFT. Here its cell has 56 Si, 24 H, 5 O and 2 N in all, on 1.18 nm², which makes 0.85 of the added species per nm². The clean face is metastable, as a rearranged form of a slab of 84 atoms lies about 0.8 eV lower in r²SCAN+rVV10.", "definition": "A binding energy is the energy that takes one electron out of that atom's core shell, with the other electrons relaxed and the nuclei held, as in the main line of an X-ray photoelectron spectrum (XPS). It counts from the clean face's vacuum level, with the substrate's own lines held where they are on the clean face, as spectra are aligned in practice. A measured spectrum counts from the sample's Fermi level, and so lies several eV lower, so it's the distances between the lines here, the substrate's included, that compare with one. A shift is this line less the other, so that a positive one is a higher binding energy. Its initial-state part is the change in the depth of the shell's Kohn–Sham level without a hole, and its final-state part is the rest, which is negative where the hole is better screened. Satellites, multiplets and vibrations are left out.", "method": "Plane-wave PAW DFT in VASP 6.6.1, in r²SCAN, HSE06 and PBEsol, all on that one structure, with a cutoff of 450 eV, real-space projectors, Gaussian smearing of 0.05 eV, a shifted 2×2 mesh, and the Coulomb kernel cut off across the vacuum. The PAW files are Si_GW, H, O and N_GW. Each energy is the difference of two self-consistent total energies, with and without the hole (ΔSCF). The hole is spherical and has no spin, and the rest of the core is frozen. The runs have no spin. The electron leaves the slab. Our own classical correction turns the thin slab, with a hole in every cell, into a thick solid with one hole. It treats the hole as a charge in a layered dielectric (after Komsa and Pasquarello, Phys. Rev. Lett. 110, 095505, 2013), whose permittivity is the slab's own answer to a field in r²SCAN. With a hole the bands' fillings are held, with few or no empty bands, so VASP's warnings of too few bands and of their order are expected. The energy is minimised until a step gains under 3 meV, or for at most 16 steps (twice, if those still gain over 30), in PBEsol from the ground state's orbitals, and then in each other functional from the last one's. That aims at the state which grows out of the ground state, though where the hole pulls an empty level down, electrons can drift into it. HSE06 took one point of that mesh, plus r²SCAN's change from there to the whole mesh. Charges are Bader's, from critic2, and count the hole's own. They're only a rough guide to a shift, since a hole makes its atom's basin swell, and the border between two atoms of one element moves easily. So a species' gain of Bader electrons overstates what the hole draws from the slab, most of all where its atom is bonded to the surface. A bond here is a distance within about 0.4 Å of the sum of two covalent radii.", "scale": "The calculation gives only differences, so each functional is made to match one measured line of each element, which no shift depends on: O 1s at 539.9 eV in H2O gas (as given by Ozaki et al., 2016); N 1s at 405.52 eV in NH3 gas (as given by Jana and Herbert, 2023); Si 2p3/2 at 107.1 eV in SiH4 gas (our estimate from the 107.3 eV that Ozaki et al., 2016 give for Si 2p, which we take for the doublet's centre).", "known_errors": "Our lab check was on bare and ended faces of Si, Ge, diamond and SiC, small organic molecules on Si and Ge, and bare III–V faces. r²SCAN missed 31 measured shifts between two lines of one element in one sample by 0.12 eV on average, or 25% of their mean size (HSE06 by 0.12 eV and PBEsol by 0.14 eV), and by 0.6 at most, and had the right sign in 24 of the 25 of 0.2 eV or more. It missed 6 distances between lines of unlike elements by 0.17 eV on average, or 0.06% (HSE06 by 0.16 eV and PBEsol by 0.24 eV), and by 0.3 at most. In a change of those from one species or surface to another it missed by 0.23 eV, or 25% of the changes' mean size. That met our own marks. On the molecules by which we chose the PAW files, r²SCAN's shifts differed on average from those of all-electron PySCF, whose whole core relaxes, by 0.03 eV for O (2%; 8 molecules; 0.05 eV in the final-state part alone), 0.04 eV for N (1%; 8 molecules; 0.02 eV in the final-state part alone) and 0.18 eV for Si (7%; 6 molecules; 0.11 eV in the final-state part alone). In tests on a few insulators and semiconductors, a line moved by 0.03 eV on average and 0.16 at most with the holes twice as far apart, at the same coverage (21 holes, in PBEsol); by 0.03 eV on average and 0.10 at most with a thicker slab (9 holes, in PBEsol); by 0.01 eV on average and 0.08 at most with a finer k-mesh (15 holes, in PBEsol); by 0.03 eV on average and 0.13 at most with a cutoff of 600 eV and exact projectors (9 holes, in r²SCAN). No shift of a surface species from a free molecule was checked against measurements, and such a one also has the error of the face's vacuum level. The lines are for this coverage, and include the field of the species in the other cells. In three PBEsol tests outside metals, a quarter of the coverage moved a line by 0.14 to 0.37 eV, or 14 to 27% of the species' change to the vacuum level. A line also depends on its structure: bonds 0.02 Å shorter moved one molecule's Hf 4f by 0.22 eV.", "substrate": {"about": "Its own lines are of a hole on one atom near the clean slab's middle, which is only 6 Å under its outermost atoms, moved by their initial-state shifts to the mean of that element's atoms there.", "binding_energy_eV": {"Si 2p3/2": {"r²SCAN": 103.57, "HSE06": 103.68, "PBEsol": 103.71}}, "standard_deviation_of_those_atoms'_levels_in_r²SCAN_eV": {"Si": 0.15}, "electronic_permittivity_in_the_slab's_middle_in_r²SCAN": 11.2, "change_of_the_vacuum_level_from_the_clean_face's_in_r²SCAN_eV": -0.01}, "lines": [{"line": "O 1s", "atom": "O1", "which_is": "O, bonded to 2 Si of the surface", "atoms_like_it_with_itself": 1, "bond_lengths_ang": {"surface Si": [1.65, 1.66]}, "height_over_the_clean_face's_outermost_heavy_atom_ang": -0.9, "binding_energy_eV": {"r²SCAN": 535.75, "HSE06": 535.71, "PBEsol": 535.78}, "shifts": [{"from": "free N2O's O bonded to N", "eV": {"r²SCAN": -6.05, "HSE06": -5.98, "PBEsol": -6.04}, "initial-state_part_in_r²SCAN_eV": -2.7, "final-state_part_in_r²SCAN_eV": -3.35}], "in_r²SCAN": {"bader_charge_without_and_with_the_hole_e": [-1.63, -0.95], "species'_gain_of_bader_electrons_with_the_hole": 0.31, "correction_for_the_hole's_images_already_included_eV": 2.42}}, {"line": "N 1s", "atom": "N2", "which_is": "N in N2 (which has no bond to the surface), bonded to N", "atoms_like_it_with_itself": 2, "bond_lengths_ang": {"N": [1.09]}, "height_over_the_clean_face's_outermost_heavy_atom_ang": 2.2, "doubt": "Its energy was slow to settle, probably as electrons drifted into a level that the hole pulls down. So every functional's value may include some or all of that transfer, and a measured line may be split, or lie higher. The hole draws much of an electron from the slab, although its species has no bond to the surface. That state may be weak in a spectrum, whose main line would then lie higher.", "binding_energy_eV": {"r²SCAN": 405.78, "HSE06": 406.34, "PBEsol": 405.63}, "shifts": [{"from": "free N2O's N bonded to N", "eV": {"r²SCAN": -2.74, "HSE06": -2.39, "PBEsol": -2.84}, "initial-state_part_in_r²SCAN_eV": 0.41, "final-state_part_in_r²SCAN_eV": -3.15}], "in_r²SCAN": {"bader_charge_without_and_with_the_hole_e": [null, -0.58], "species'_gain_of_bader_electrons_with_the_hole": 0.68, "correction_for_the_hole's_images_already_included_eV": 2.57}}, {"line": "Si 2p3/2", "atom": "Si3", "which_is": "surface Si bonded to O and 2 Si, and to O of the species", "atoms_like_it_with_itself": 1, "bond_lengths_ang": {"O": [1.65], "Si": [2.35, 2.35], "species O": [1.65]}, "height_over_the_clean_face's_outermost_heavy_atom_ang": -1.5, "binding_energy_eV": {"r²SCAN": 105.28, "HSE06": 105.36, "PBEsol": 105.23}, "shifts": [{"from": "the substrate's own line", "eV": {"r²SCAN": 1.71, "HSE06": 1.67, "PBEsol": 1.52}, "initial-state_part_in_r²SCAN_eV": 0.91, "final-state_part_in_r²SCAN_eV": 0.8}], "in_r²SCAN": {"bader_charge_without_and_with_the_hole_e": [1.7, 0.89], "correction_for_the_hole's_images_already_included_eV": 2.38}}, {"line": "Si 2p3/2", "atom": "Si4", "which_is": "surface Si bonded to H and 2 Si, and to O of the species", "atoms_like_it_with_itself": 1, "bond_lengths_ang": {"H": [1.49], "Si": [2.35, 2.35], "species O": [1.66]}, "height_over_the_clean_face's_outermost_heavy_atom_ang": -1.4, "binding_energy_eV": {"r²SCAN": 104.8, "HSE06": 104.87, "PBEsol": 104.79}, "shifts": [{"from": "the substrate's own line", "eV": {"r²SCAN": 1.23, "HSE06": 1.19, "PBEsol": 1.08}, "initial-state_part_in_r²SCAN_eV": 0.56, "final-state_part_in_r²SCAN_eV": 0.67}], "in_r²SCAN": {"bader_charge_without_and_with_the_hole_e": [1.51, 0.5], "correction_for_the_hole's_images_already_included_eV": 2.37}}], "agreement_of_the_functionals": {"shifts_whose_sign_they_agree_on": 4, "shifts_whose_sign_they_disagree_on": 0, "their_mean_span": "0.22 eV, or 7% of the shifts' mean size"}, "clean_face's_top_atoms'_binding_energies_in_r²SCAN_eV": ["O bonded to H and Si, 0.0 Å deep: 536.60", "Si bonded to O and 3 Si, 1.5 Å deep: 104.55", "Si bonded to H and 3 Si, 1.5 Å deep: 103.77", "Si bonded to 4 Si, 2.8 Å deep: 103.48"], "structure": {"about": "In Å, with z along the outward normal. The atoms with lines are numbered, and the rest of the species and the slab's nearest atoms follow.", "cell_ang": [[10.872, 0.0, 0.0], [0.0, 10.872, 0.0], [0.0, 0.0, 23.0]], "atoms": ["O1 0.00 0.00 0.00", "N2 -0.69 -0.86 3.10", "Si3 -1.09 1.10 -0.57", "Si4 1.10 -1.11 -0.56", "N -1.65 -0.97 2.60", "H 1.72 -1.73 0.64", "O -1.83 1.81 0.72", "H -1.33 2.51 1.16", "H -3.61 -1.24 1.52", "Si 0.07 2.66 -1.89", "Si -0.06 -2.69 -1.86", "Si 2.68 0.04 -1.86", "Si -2.70 -0.08 -1.83", "O -4.22 -1.63 0.88", "H -1.52 -3.96 0.75"]}, "run_times": ["the ground state of a slab in VASP, in PBEsol and then r²SCAN, with its answer to a field (87 atoms): 341 s on 16 vCPUs (Intel Xeon).", "the ground state of a slab in VASP, in PBEsol and then r²SCAN and then HSE06 (87 atoms): 472 s on 16 vCPUs (AMD EPYC).", "a core hole of a slab in VASP, in PBEsol and then r²SCAN, 4 runs (87 atoms): 209 to 366 s each on 16 vCPUs (AMD EPYC).", "a core hole of a slab in VASP, in PBEsol and then r²SCAN and then HSE06, 4 runs (87 atoms): 332 to 917 s each on 16 vCPUs (AMD EPYC)."]}